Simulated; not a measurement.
{"formula": "NaBiO3", "space_group": "R-3", "property": "relaxed structure and ground state", "method": {"name": "PBE0", "program": "dft", "in_general": "The crystal is relaxed with density functional theory in a plane-wave PAW code, using PBE0, a hybrid functional with a quarter of exact exchange, with spin. DFT starts from a learned potential's guess (PET-MAD or PET-OMat) where that lies near the starting structure, and from the starting structure too where the guess goes far. A few collinear magnetic orders are tried wherever a moment survives, and the relaxation keeps the starting symmetry unless such an order lowers it. All this is at 0 K, for perfectly ordered crystals, without zero-point energy, spin–orbit coupling, a Hubbard U or long-range dispersion forces. Here r²SCAN relaxes each crystal first and searches its magnetic orders. PBE0 then relaxes it again on a coarser k-mesh, and its energy is corrected to the usual mesh by the change that r²SCAN shows between the two. In HSE06, where we tested it, that leaves an error of about 2 meV per atom in an insulator, and up to 20 in a metal. Where both functionals give a crystal no moments and a gap of over 0.15 eV, and r²SCAN shows that the coarser mesh displaces its structure, that is corrected in the same way."}, "values": {"volume_Å3_per_atom": 14.36, "density_g_per_cm3": 6.47, "formation_energy_eV_per_atom": -1.112, "band_gap_eV": 3.51, "least_direct_gap_eV": 3.59, "magnetic_order": "none"}, "structure": {"cell": {"a": 5.56, "c": 16.093}, "sites": [["Na", "6c", 0, 0, 0.1379], ["Bi", "6c", 0, 0, 0.3422], ["O", "18f", 0.0149, 0.3874, 0.9273]], "relaxed_in": "PBE0", "starting_structure": "a measured one from the Crystallography Open Database", "before_relaxation": {"space_group": "R-3", "cell": {"a": 5.567, "c": 15.989}, "sites": [["Na", "6c", 0, 0, 0.1446], ["Bi", "6c", 0, 0, 0.3428], ["O", "18f", 0.0174, 0.3888, 0.9256]]}}, "measured": ["Measured at an unlisted temperature: a = 5.567 Å and c = 15.989 Å (Kumada et al., Materials Research Bulletin 35, 2397, 2000; COD 1526788). The relaxed volume is 0.4% larger. In the measured cell, the relaxed fractional coordinates put every atom within 0.11 Å of its measured place."], "notes_on_the_results": {"notes": ["Relaxed NaBiO₃: space group R-3, 10 atoms in the primitive cell, 14.36 Å³ per atom, 6.47 g/cm³", "Neighbours: Na has 6 O (3 at 2.36 and 3 at 2.59 Å) [NaO₆ octahedron, angles 68 to 102°]. Bi has 6 O (3 at 2.08 and 3 at 2.13 Å) [BiO₆ octahedron, angles 80 to 98°]. O has 2 Bi at 2.08 and 2.13 Å (100° apart) and 2 Na at 2.36 and 2.59 Å. The shortest Bi–Bi distance is 3.22 Å, Na–Bi 3.29 Å and Na–Na 3.34 Å.", "Formation energy: −1.112 eV per atom, from bcc Na (space group Im-3m), rhombohedral Bi (space group R-3m) and O₂ molecules.", "Magnetism: no moments.", "r²SCAN had relaxed the crystal to 14.32 Å³ per atom.", "Band gap (PBE0): 3.51 eV, indirect, from a point near k = (0.21, 0.06, 0.87) to Γ. The least direct gap is 3.59 eV, at Γ. On this structure r²SCAN's gap is 1.85 eV, from a point near k = (0.56, −0.36, 0.33) to Γ, and its least direct gap is 1.99 eV. Here k is in the reciprocal axes of the conventional cell."]}, "run_times": {"this_calculation": ["r²SCAN single point, 4 runs (10 atoms): from 5 s (50 k-points) to 9 s (320 k-points) on 4 vCPUs (Intel Xeon), summing to 30 s.", "r²SCAN relaxation (10 atoms, 4×4×4 k-mesh, 5 steps): 6 s on 4 vCPUs (Intel Xeon).", "PBE0 relaxation (10 atoms, 50 k-points, 6 steps): 63 s on 16 vCPUs (AMD EPYC).", "r²SCAN single point with band energies, 2 runs (10 atoms, 4×4×4 k-mesh): 6 s (bands at 41 k-points) and 8 s (bands at 89 k-points) on 4 vCPUs (Intel Xeon).", "PBE0 single point with band energies (10 atoms, 4×4×4 k-mesh, bands at 2 k-points): 11 s on 16 vCPUs (AMD EPYC).", "Together these used 23 vCPU-minutes."]}}